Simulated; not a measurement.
{"material": "amorphous SiO₂/largely crystalline HfO₂ with an oxide layer of 75% Nb and 25% Ge", "family": "dipole layers between amorphous silica and largely crystalline hafnia", "design": {"dopant": "Ge", "codopant": "Nb", "share": 75}, "added_cations_1e14_per_cm2": {"Ge": 1.81, "Nb": 5.44}, "method": "Learned potentials made this structure. NEP89 quenched the two films, and PET-MAD relaxed them, and then, with every mass set to 25 u, melted the middle of the stack at 5000 K, held it at 3200 K for 4.5 ps, cooled it to 1400 K in 9 ps and then to 100 K, and relaxed it. r²SCAN at 500 eV (PAW, Γ point, dipole correction) then relaxed it for up to 12 steps, towards 0.12 eV/Å. Atoms tagged 0 stayed where the potentials put them, and those tagged 2 moved as one body. The undoped stacks' and crystalline oxides' values were calculated beforehand in the DFT code, with the same PAW files. A threshold shift is the vacuum step of a blank, which is the same stack with a layer of HfO₂, less this stack's.", "check_against_measurements": "This method missed its check: for six elements, differences between mean shifts were 0.32 V off, where 0.25 was allowed and predicting no change gives 0.44. That supports a large change's direction, and not its size. The other quantities are unchecked. No measured shift was compared for Ge. No measured shift was compared for Nb.", "limits": "There is no silicon channel, gate metal or fixed charge, and the layer was put at the interface by hand. The potentials have no explicit long-range electrostatics. PET-MAD's energies favour large dipoles more than r²SCAN's do, so it probably exaggerates differences between layers. The slab's free faces can set its gap. The melt's height is fixed by an assumed volume for each oxide, which the added thickness mostly repeats.", "note": "This is one small glass. Its step scatters from glass to glass by 0.6 to 1.2 V, depending on the layer, so only the mean of many is a prediction. A state's shares are as the DFT code divides it among the atoms, and another division would give other shares.", "zero_of_the_shifts": "The blank only adds HfO₂ to HfO₂, which should shift nothing, yet its vacuum step lies 0.26 ± 0.05 V from that of the stack with no layer, for an unknown cause. So the zero of these shifts is unsure by about that much, and those from the blank were mostly more negative than the measured ones. This layer's mean shift is negative from the blank and positive from the stack with no layer, so the calculation doesn't show which way it moves a threshold.", "threshold_shift_of_all_cells_V": {"mean": -0.16, "standard_error": 0.061, "cells": 126, "mean_from_the_stack_with_no_layer": 0.1}, "r2SCAN": {"vacuum_step_hafnia_less_silica_eV": -1.401, "slab_gap_eV": 3.224, "highest_filled_state_shares": {"Si": 0.0, "O": 0.95, "Hf": 0.03, "Nb": 0.02, "Ge": 0.0}, "lowest_empty_state_shares": {"Si": 0.0, "O": 0.31, "Hf": 0.05, "Nb": 0.63, "Ge": 0.0}, "threshold_shift_V": 0.029, "largest_force_left_eV_per_angstrom": 0.183, "dopants": {"Ge": {"effective_coordination_number": 4.39, "oxygen_bond_angstrom": 1.786, "share_of_its_oxygens_on_Si": 0.78, "share_of_its_oxygens_on_Hf": 0.11}, "Nb": {"effective_coordination_number": 5.2, "oxygen_bond_angstrom": 1.945, "share_of_its_oxygens_on_Si": 0.19, "share_of_its_oxygens_on_Hf": 0.63}}, "Si_O_Si_bridges": 41, "oxygens_on_one_Si": 14, "O_O_bonds": 0}, "structure_from_the_learned_potentials": {"cell_angstrom": [10.5, 10.5, 30.0], "elements": "Si Si Si O Si O Si O O O O Si Si Si Si O O Si O Si Si O O Si O Si O O Si O O Si O Si O Si Si O Si Si Si O O O O O O O O Si O O O O Si O O O O O O O O O O O O O O O O O O Hf Hf O O O O O O O O O Hf O O O O O O O O Hf O O O Hf O Hf O O Hf O Hf Hf Hf O O O Hf O O Hf Hf O O Hf O O Hf Hf O O O Hf Hf O O Hf Hf O Hf O O O O Hf Hf O O Hf O O Nb O O O O Nb O O Ge O Nb O O O O O O O O Nb Nb O Nb O Ge O O", "tags": "101111000111011101011101101001101000010001110000010101001001000001010111211112112111222122212111221211221122222222112222112121111211212112121221111111111111111111111111111", "positions_angstrom": [[4.088, 6.833, 13.88], [4.583, 10.281, 6.425], [4.497, 6.116, 10.843], [0.13, 3.01, 11.522], [10.185, 8.791, 12.081], [8.366, 3.795, 10.361], [7.96, 3.932, 8.81], [3.571, 0.845, 5.667], [2.392, 4.998, 7.929], [1.711, 4.058, 13.624], [5.713, 6.787, 9.98], [8.617, 6.45, 12.18], [2.43, 1.911, 6.184], [1.5, 2.951, 12.416], [4.296, 3.03, 10.806], [3.288, 0.555, 10.221], [4.439, 0.126, 8.028], [1.113, 1.013, 14.768], [9.932, 1.533, 7.683], [8.016, 3.678, 13.618], [9.1, 2.574, 11.152], [4.46, 6.804, 12.285], [4.771, 2.489, 9.205], [4.373, 0.327, 11.439], [5.728, 9.969, 11.045], [3.667, 1.329, 8.829], [3.123, 6.391, 10.04], [2.744, 3.464, 5.755], [8.448, 7.494, 6.981], [7.242, 7.336, 12.386], [2.708, 3.095, 11.294], [3.612, 7.319, 6.712], [2.656, 7.635, 13.958], [7.721, 10.218, 6.243], [0.664, 5.128, 6.063], [2.115, 6.365, 8.76], [6.062, 6.389, 8.45], [8.262, 2.448, 12.543], [2.249, 4.91, 6.304], [8.604, 1.15, 8.537], [9.87, 1.815, 6.079], [4.854, 4.525, 10.959], [10.462, 8.55, 10.501], [8.824, 6.477, 10.552], [9.361, 3.34, 5.742], [0.924, 1.578, 5.614], [7.606, 2.42, 8.352], [9.434, 7.773, 8.259], [8.337, 8.736, 5.941], [9.948, 7.258, 9.676], [4.711, 6.505, 7.59], [4.899, 1.849, 11.774], [7.852, 10.403, 7.856], [1.399, 1.548, 13.239], [9.651, 4.77, 6.485], [9.295, 4.494, 8.058], [0.662, 6.264, 9.395], [6.132, 10.405, 5.898], [3.072, 6.178, 5.655], [9.828, 7.362, 12.785], [4.128, 8.732, 6.125], [7.008, 7.414, 7.675], [8.808, 6.131, 6.151], [6.715, 4.896, 8.44], [2.352, 7.602, 7.721], [0.946, 9.478, 12.728], [8.712, 0.802, 5.5], [3.712, 9.987, 12.626], [2.51, 1.845, 7.811], [9.007, 1.244, 10.144], [8.588, 5.03, 12.878], [7.605, 6.231, 18.577], [8.62, 1.736, 24.427], [0.8, 5.145, 18.333], [8.303, 10.407, 20.342], [4.899, 7.096, 18.995], [2.261, 10.35, 14.993], [8.59, 3.487, 22.472], [5.009, 9.056, 17.055], [4.107, 5.39, 14.54], [0.936, 8.722, 24.5], [4.465, 8.839, 20.711], [9.639, 10.137, 18.815], [9.802, 3.709, 18.804], [4.744, 5.224, 22.957], [8.624, 8.729, 24.436], [8.587, 10.476, 22.48], [2.011, 5.319, 20.049], [5.864, 3.478, 22.66], [3.374, 1.729, 24.439], [8.593, 6.987, 22.471], [4.481, 1.748, 20.853], [0.62, 6.981, 22.671], [3.066, 3.523, 20.28], [9.764, 8.681, 20.823], [9.689, 5.22, 20.901], [3.376, 8.72, 24.427], [7.334, 6.978, 24.053], [1.956, 1.752, 20.57], [10.0, 5.233, 22.958], [5.649, 5.274, 16.953], [1.904, 7.378, 18.609], [7.329, 3.482, 24.053], [3.341, 6.958, 22.479], [8.463, 6.817, 20.376], [3.066, 0.043, 20.383], [10.0, 8.728, 22.97], [3.335, 10.481, 22.482], [3.336, 3.469, 22.473], [3.374, 5.216, 24.433], [10.001, 1.73, 22.965], [0.933, 1.731, 24.495], [0.931, 5.23, 24.491], [7.332, 10.48, 24.061], [3.247, 7.01, 20.275], [1.609, 4.971, 16.529], [0.612, 3.48, 22.674], [2.085, 10.476, 24.07], [6.185, 8.726, 24.484], [0.614, 10.478, 22.687], [5.81, 1.821, 19.291], [8.481, 3.377, 16.934], [6.179, 5.229, 24.482], [1.906, 8.72, 20.71], [8.621, 5.237, 24.424], [8.443, 3.576, 20.4], [0.468, 1.755, 19.038], [9.489, 1.702, 17.406], [7.129, 5.178, 20.688], [2.084, 6.972, 24.064], [5.822, 5.207, 19.045], [1.576, 10.406, 18.837], [4.744, 1.73, 22.963], [7.194, 8.609, 20.262], [6.182, 1.735, 24.486], [9.755, 1.705, 20.673], [7.241, 1.759, 20.695], [4.752, 8.724, 22.96], [9.166, 10.329, 16.676], [5.859, 10.479, 22.676], [1.247, 2.279, 15.776], [2.084, 3.476, 24.061], [5.866, 6.974, 22.662], [4.424, 5.268, 20.768], [6.348, 8.758, 15.765], [6.577, 2.862, 16.365], [3.736, 3.134, 15.676], [10.2, 0.31, 15.086], [8.8, 9.686, 12.153], [5.679, 9.004, 18.888], [5.129, 7.785, 14.665], [6.936, 0.157, 18.796], [2.436, 9.314, 13.607], [4.497, 0.142, 18.934], [8.639, 7.036, 17.07], [6.436, 9.722, 13.825], [4.586, 3.482, 18.927], [9.932, 8.422, 16.854], [9.378, 5.301, 16.852], [1.749, 3.28, 18.644], [7.174, 3.428, 18.737], [7.237, 8.425, 17.619], [9.974, 6.966, 18.929], [6.986, 9.191, 12.256], [5.36, 4.086, 15.56], [8.824, 3.379, 14.974], [0.635, 8.664, 19.271], [7.395, 10.353, 15.922], [2.11, 3.778, 15.357], [7.705, 7.337, 15.459], [6.457, 3.998, 13.947]]}, "structure_after_r2SCAN": {"cell_angstrom": [10.5, 10.5, 30.0], "elements": "Si Si Si O Si O Si O O O O Si Si Si Si O O Si O Si Si O O Si O Si O O Si O O Si O Si O Si Si O Si Si Si O O O O O O O O Si O O O O Si O O O O O O O O O O O O O O O O O O Hf Hf O O O O O O O O O Hf O O O O O O O O Hf O O O Hf O Hf O O Hf O Hf Hf Hf O O O Hf O O Hf Hf O O Hf O O Hf Hf O O O Hf Hf O O Hf Hf O Hf O O O O Hf Hf O O Hf O O Nb O O O O Nb O O Ge O Nb O O O O O O O O Nb Nb O Nb O Ge O O", "tags": "101111000111011101011101101001101000010001110000010101001001000001010111211112112111222122212111221211221122222222112222112121111211212112121221111111111111111111111111111", "positions_angstrom": [[4.147, 6.824, 13.924], [4.583, 10.281, 6.425], [4.496, 6.119, 10.849], [0.144, 3.086, 11.423], [10.197, 8.79, 12.12], [8.355, 3.79, 10.353], [7.96, 3.932, 8.81], [3.571, 0.845, 5.667], [2.392, 4.998, 7.929], [1.858, 4.24, 13.338], [5.697, 6.804, 9.973], [8.53, 6.511, 12.097], [2.43, 1.911, 6.184], [1.576, 3.085, 12.215], [4.306, 3.076, 10.742], [3.242, 0.568, 10.199], [4.439, 0.126, 8.028], [1.304, 1.32, 14.614], [9.932, 1.533, 7.683], [7.969, 3.679, 13.482], [9.141, 2.58, 11.097], [4.403, 6.762, 12.309], [4.771, 2.489, 9.205], [4.338, 0.372, 11.399], [5.732, 10.128, 10.893], [3.667, 1.329, 8.829], [3.125, 6.374, 10.037], [2.744, 3.464, 5.755], [8.448, 7.494, 6.981], [7.202, 7.483, 12.191], [2.692, 3.198, 11.018], [3.612, 7.319, 6.712], [2.838, 7.786, 14.154], [7.721, 10.218, 6.243], [0.664, 5.128, 6.063], [2.115, 6.365, 8.76], [6.062, 6.389, 8.45], [8.314, 2.432, 12.487], [2.249, 4.91, 6.304], [8.604, 1.15, 8.537], [9.87, 1.815, 6.079], [4.918, 4.542, 10.955], [10.444, 8.565, 10.526], [8.81, 6.473, 10.489], [9.361, 3.34, 5.742], [0.924, 1.578, 5.614], [7.606, 2.42, 8.352], [9.434, 7.773, 8.259], [8.337, 8.736, 5.941], [9.956, 7.277, 9.675], [4.711, 6.505, 7.59], [4.794, 1.902, 11.786], [7.852, 10.403, 7.856], [1.601, 1.68, 13.035], [9.651, 4.77, 6.485], [9.295, 4.494, 8.058], [0.67, 6.282, 9.41], [6.132, 10.405, 5.898], [3.072, 6.178, 5.655], [9.777, 7.336, 12.743], [4.128, 8.732, 6.125], [7.008, 7.414, 7.675], [8.808, 6.131, 6.151], [6.715, 4.896, 8.44], [2.352, 7.602, 7.721], [0.972, 9.399, 12.815], [8.712, 0.802, 5.5], [3.72, 9.93, 12.524], [2.51, 1.845, 7.811], [9.021, 1.229, 10.134], [8.314, 5.097, 12.769], [8.035, 6.54, 18.239], [9.066, 2.041, 24.051], [1.212, 5.47, 18.052], [8.75, 10.72, 19.961], [5.346, 7.363, 18.642], [2.399, 10.607, 14.904], [9.036, 3.792, 22.096], [5.369, 9.224, 16.77], [3.987, 5.341, 14.555], [1.381, 9.027, 24.124], [4.933, 9.147, 20.317], [10.079, 10.342, 18.461], [10.246, 3.978, 18.467], [5.19, 5.53, 22.581], [9.069, 9.034, 24.06], [9.033, 10.781, 22.104], [2.477, 5.616, 19.726], [6.31, 3.783, 22.284], [3.82, 2.034, 24.063], [9.039, 7.292, 22.095], [4.926, 2.055, 20.432], [1.066, 7.286, 22.295], [3.526, 3.796, 19.918], [10.241, 8.97, 20.474], [10.163, 5.531, 20.502], [3.821, 9.025, 24.051], [7.78, 7.283, 23.677], [2.386, 2.038, 20.214], [10.446, 5.538, 22.582], [6.226, 5.306, 16.605], [2.351, 7.67, 18.275], [7.774, 3.787, 23.677], [3.787, 7.263, 22.103], [8.913, 7.139, 20.005], [3.535, 0.374, 20.01], [10.446, 9.033, 22.594], [3.78, 10.786, 22.106], [3.781, 3.774, 22.097], [3.819, 5.521, 24.057], [10.446, 2.035, 22.589], [1.379, 2.036, 24.119], [1.376, 5.536, 24.115], [7.777, 10.785, 23.685], [3.686, 7.295, 19.908], [1.936, 5.287, 16.268], [1.058, 3.785, 22.298], [2.531, 10.781, 23.694], [6.63, 9.031, 24.108], [1.059, 10.783, 22.311], [6.28, 2.114, 18.745], [8.853, 3.661, 16.774], [6.625, 5.534, 24.106], [2.379, 9.029, 20.364], [9.066, 5.542, 24.048], [8.897, 3.88, 20.067], [0.923, 2.057, 18.662], [9.714, 1.935, 17.213], [7.587, 5.501, 20.38], [2.529, 7.277, 23.688], [6.279, 5.512, 18.744], [2.03, 10.705, 18.482], [5.189, 2.035, 22.586], [7.66, 8.917, 19.891], [6.627, 2.04, 24.11], [10.208, 1.988, 20.308], [7.685, 2.04, 20.215], [5.197, 9.029, 22.584], [9.282, 10.549, 16.43], [6.305, 10.784, 22.3], [1.449, 2.673, 15.499], [2.53, 3.781, 23.685], [6.312, 7.28, 22.286], [4.88, 5.555, 20.418], [6.64, 8.798, 15.424], [6.683, 2.617, 16.566], [3.904, 3.168, 15.677], [10.371, 0.664, 14.928], [8.849, 9.739, 12.213], [6.11, 9.29, 18.537], [5.398, 7.544, 14.635], [7.429, 0.402, 18.336], [2.5, 9.405, 13.65], [4.968, 0.436, 18.544], [9.063, 7.28, 16.68], [6.24, 9.703, 13.594], [5.022, 3.802, 18.542], [10.252, 8.708, 16.373], [9.782, 5.531, 16.536], [2.18, 3.586, 18.33], [7.629, 3.826, 18.452], [7.69, 8.71, 17.227], [10.403, 7.314, 18.531], [7.006, 9.333, 12.064], [5.617, 3.86, 15.615], [8.815, 3.54, 14.829], [1.102, 8.978, 18.936], [7.658, 10.415, 15.359], [2.494, 4.148, 15.044], [8.026, 7.43, 15.112], [6.391, 3.72, 13.885]]}, "run_times": ["melt and quench of 2 cells with the learned potential PET-MAD, 64 runs (171 atoms): 3,231 to 6,951 s each on 4 vCPUs (AMD EPYC).", "r²SCAN relaxation, 127 runs (171 atoms): 97 to 907 s each on 16 vCPUs (AMD EPYC, Intel Xeon).", "HSE06 single point, 4 runs (171 atoms): 388 to 1,281 s each on 16 vCPUs (AMD EPYC, Intel Xeon)."]}